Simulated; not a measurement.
{"formula": "Mn2WGa", "space_group": "Fm-3m", "property": "magnetic ground state among collinear orders", "method": {"name": "r²SCAN", "program": "dft", "known_error": "On metals of V to Ni other than oxides and halides in our tests, it told rightly whether a magnet has a net moment or is an antiferromagnet in 82 of 96, made strong magnets' net moments 14% too large on average, and gave moments to 13 of 22 that have no magnetic order. Its competing phases and elements may have used any of our builds. Put on one zero, their energies agreed within 0.13 meV per atom in nine of ten, but about one magnetic run in fifty ended in another state."}, "notes": ["The moments are spins alone, and a site's is that within a sphere whose radius is about 0.4 of its atom's shortest bond.", "The values with spin–orbit coupling rest on a further run, with no atom moved and the spins started along c. All the others leave it out.", "Moments that are too large can reverse the polarisation's sign, as they do in iron.", "In our tests r²SCAN made most magnetic metals' net moments too large, a few by over half. A weak moment can be several times too large, and even a large one may not be real.", "The magnetic orders were compared without spin–orbit coupling, which is strong on W, and can change which is lowest.", "r²SCAN's large moments on Mn made several metals' volumes over 5% too large in our tests."], "caution": "Some of these results are doubtful; see the notes after them.", "values": {"magnetic_order": "ferrimagnetic", "kind_of_order_is_decided_in_this_method": true, "net_moment_μB_per_formula_unit": 5.28, "magnetisation_T": 1.09, "site_moments_μB": {"Mn": 3.26, "W": -0.92, "Ga": -0.04}, "spin_polarisation_at_fermi_level_percent": -15, "with_spin_orbit": {"sizes_of_spin_moments_μB": {"Mn": 3.25, "W": 0.91}, "net_spin_moment_μB_per_formula_unit": 5.29}, "without_it_on_the_same_k_points": {"sizes_of_spin_moments_μB": {"Mn": 3.26, "W": 0.92}, "net_spin_moment_μB_per_formula_unit": 5.29}, "list_of_orders": [{"order": "parallel spins on Mn with W opposed", "energy_meV_per_magnetic_atom": 0}, {"order": "spins opposed in 1/6 of the Mn–Mn pairs at 3.05 Å", "energy_meV_per_magnetic_atom": 61}, {"order": "spins opposed in half of the Mn–Mn pairs at 3.05 Å", "energy_meV_per_magnetic_atom": 110}, {"order": "spins opposed in 1/3 of the Mn–Mn pairs at 3.05 Å", "energy_meV_per_magnetic_atom": 131}]}, "structure": {"cell": {"a": 6.098}, "sites": [["Mn", "8c", 0.25, 0.25, 0.25], ["W", "4a", 0, 0, 0], ["Ga", "4b", 0.5, 0.5, 0.5]], "relaxed_in": "r²SCAN", "starting_structure": "a calculated one from the Open Quantum Materials Database"}, "ground_state": {"method": "r²SCAN", "program": "dft", "energy_above_hull_meV_per_atom": 154}, "notes_on_the_results": {"notes": ["By their coarse meshes of k-points, the list's energies can be several meV off.", "The polarisation is averaged over about 0.1 eV, and is negative since it favours the minority spin.", "This is the lowest state found from eight collinear starts. The list's distances and energies, per Mn, are from rougher runs with fewer k-points, on the structure relaxed from parallel spins. With the two compared states relaxed and with the full k-points, the best other state of this shape whose large spins aren't parallel (spins opposed in 1/3 of the pairs at 3.05 Å) lies 104 meV per Mn higher. One opposed order ends in a cell of another shape, which differs from this one by a strain of up to 27%, and lies 72 meV per Mn above this state. That isn't a coupling of the spins. An order that turns over less often, as with two layers up and two down, or unevenly, as with one spin in four, lies closer to parallel spins, at +49 meV per Mn with the full k-points, but isn't counted as the best other state. The list leaves out further states, from +139 up."]}}